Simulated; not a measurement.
{"series": "Ions by the loss of NMe2 from MH(NMe2), in the gas", "what_changes": "the central atom, M", "about": "These values are gathered from the members' own records, and the series may have further members that aren't given here. A pair of members is compared in the methods that have both. The methods disagree on it if two put it in opposite orders, each by more than any stated margin, and it's otherwise too close to tell if one is within that margin. Signs are counted likewise. A percentage is null where the mean size is within the margin. Agreement between methods doesn't show that they're right.", "quantities": [{"quantity": "the threshold at 0 K of dissociative attachment, with the electron on what is lost, in eV", "methods_and_checks": ["A threshold is the least energy that an electron has to bring for the parts at rest, with no barrier or resonance calculated, and a negative one means that the step gives out energy. Single points in PySCF, in a triple-zeta basis with diffuse functions (quadruple zeta for CCSD(T)), on ωB97X-D3(BJ) structures, with a shared spin–orbit shift and, unless the value is vertical, zero-point energy. A member may never have been made. Each ion has the lowest form that any start reached. Other isomers weren't searched for, and may lie lower. Thresholds of attachment aren't checked against measurements."], "members": [{"member": "e⁻ + MgH(NMe2) → MgH + NMe2⁻", "ωB97M-V": 2.49, "PBE0-D3(BJ)": 2.3, "r²SCAN-D4": 2.22, "B2GP-PLYP-D3(BJ)": 2.47, "CCSD(T)": 2.51}, {"member": "e⁻ + HfH(NMe2) → HfH + NMe2⁻", "ωB97M-V": 3.55, "PBE0-D3(BJ)": 3.68, "r²SCAN-D4": 3.6, "B2GP-PLYP-D3(BJ)": 3.76, "CCSD(T)": 3.66}, {"member": "e⁻ + ZnH(NMe2) → ZnH + NMe2⁻", "ωB97M-V": 2.48, "PBE0-D3(BJ)": 2.4, "r²SCAN-D4": 2.34, "B2GP-PLYP-D3(BJ)": 2.54, "CCSD(T)": 2.7}, {"member": "e⁻ + BH(NMe2) → BH + NMe2⁻", "ωB97M-V": 4.11, "PBE0-D3(BJ)": 4.5, "r²SCAN-D4": 4.55, "B2GP-PLYP-D3(BJ)": 4.29, "CCSD(T)": 4.03}, {"member": "e⁻ + AlH(NMe2) → AlH + NMe2⁻", "ωB97M-V": 1.84, "PBE0-D3(BJ)": 2.12, "r²SCAN-D4": 2.22, "B2GP-PLYP-D3(BJ)": 2.09, "CCSD(T)": 2.0}, {"member": "e⁻ + GaH(NMe2) → GaH + NMe2⁻", "ωB97M-V": 1.07, "PBE0-D3(BJ)": 1.23, "r²SCAN-D4": 1.29, "B2GP-PLYP-D3(BJ)": 1.28, "CCSD(T)": 1.18}, {"member": "e⁻ + InH(NMe2) → InH + NMe2⁻", "ωB97M-V": 0.58, "PBE0-D3(BJ)": 0.65, "r²SCAN-D4": 0.69, "B2GP-PLYP-D3(BJ)": 0.65, "CCSD(T)": 0.59}, {"member": "e⁻ + SiH(NMe2) → SiH + NMe2⁻", "ωB97M-V": 3.63, "PBE0-D3(BJ)": 3.54, "r²SCAN-D4": 3.46, "B2GP-PLYP-D3(BJ)": 3.61, "CCSD(T)": 3.6}, {"member": "e⁻ + GeH(NMe2) → GeH + NMe2⁻", "ωB97M-V": 2.8, "PBE0-D3(BJ)": 2.83, "r²SCAN-D4": 2.79, "B2GP-PLYP-D3(BJ)": 2.94, "CCSD(T)": 2.9}, {"member": "e⁻ + SnH(NMe2) → SnH + NMe2⁻", "ωB97M-V": 2.18, "PBE0-D3(BJ)": 2.2, "r²SCAN-D4": 2.15, "B2GP-PLYP-D3(BJ)": 2.32, "CCSD(T)": 2.27}, {"member": "e⁻ + PH(NMe2) → PH + NMe2⁻", "ωB97M-V": 2.53, "PBE0-D3(BJ)": 2.48, "r²SCAN-D4": 2.34, "B2GP-PLYP-D3(BJ)": 2.45, "CCSD(T)": 2.39}, {"member": "e⁻ + AsH(NMe2) → AsH + NMe2⁻", "ωB97M-V": 1.88, "PBE0-D3(BJ)": 1.92, "r²SCAN-D4": 1.82, "B2GP-PLYP-D3(BJ)": 1.92, "CCSD(T)": 1.81}, {"member": "e⁻ + SH(NMe2) → SH + NMe2⁻", "ωB97M-V": 2.07, "PBE0-D3(BJ)": 2.04, "r²SCAN-D4": 1.86, "B2GP-PLYP-D3(BJ)": 1.99, "CCSD(T)": 2.01}, {"member": "e⁻ + SeH(NMe2) → SeH + NMe2⁻", "ωB97M-V": 1.51, "PBE0-D3(BJ)": 1.55, "r²SCAN-D4": 1.42, "B2GP-PLYP-D3(BJ)": 1.54, "CCSD(T)": 1.54}, {"member": "e⁻ + TeH(NMe2) → TeH + NMe2⁻", "ωB97M-V": 1.15, "PBE0-D3(BJ)": 1.19, "r²SCAN-D4": 1.04, "B2GP-PLYP-D3(BJ)": 1.21, "CCSD(T)": 1.19}], "agreement": {"margin": 0.05, "all methods": {"on_each_member's_sign": {"agree": 15, "disagree": 0}, "on_each_pair's_order": {"agree": 95, "disagree": 6, "too_close_to_tell": 4}}, "PBE0-D3(BJ) against ωB97M-V": {"on_each_member's_sign": {"agree": 15, "disagree": 0}, "on_each_pair's_order": {"agree": 98, "disagree": 2, "too_close_to_tell": 5}, "mean_difference": 0.0507, "mean_absolute_difference_as_percent_of_the_mean_size": 4.8, "mean_absolute_difference_in_changes_between_members_as_percent_of_their_mean_size": 14.0}, "r²SCAN-D4 against ωB97M-V": {"on_each_member's_sign": {"agree": 15, "disagree": 0}, "on_each_pair's_order": {"agree": 95, "disagree": 4, "too_close_to_tell": 6}, "mean_difference": -0.00533, "mean_absolute_difference_as_percent_of_the_mean_size": 7.3, "mean_absolute_difference_in_changes_between_members_as_percent_of_their_mean_size": 20.5}, "B2GP-PLYP-D3(BJ) against ωB97M-V": {"on_each_member's_sign": {"agree": 15, "disagree": 0}, "on_each_pair's_order": {"agree": 98, "disagree": 3, "too_close_to_tell": 4}, "mean_difference": 0.0793, "mean_absolute_difference_as_percent_of_the_mean_size": 4.7, "mean_absolute_difference_in_changes_between_members_as_percent_of_their_mean_size": 10.7}, "CCSD(T) against ωB97M-V": {"on_each_member's_sign": {"agree": 15, "disagree": 0}, "on_each_pair's_order": {"agree": 98, "disagree": 1, "too_close_to_tell": 6}, "mean_difference": 0.034, "mean_absolute_difference_as_percent_of_the_mean_size": 3.7, "mean_absolute_difference_in_changes_between_members_as_percent_of_their_mean_size": 10.0}}}, {"quantity": "the threshold at 0 K of dissociative ionisation, in eV", "methods_and_checks": ["A threshold is the least energy that an electron has to bring for the parts at rest, with no barrier or resonance calculated, and a negative one means that the step gives out energy. Single points in PySCF, in a triple-zeta basis with diffuse functions (quadruple zeta for CCSD(T)), on ωB97X-D3(BJ) structures, with a shared spin–orbit shift and, unless the value is vertical, zero-point energy. A member may never have been made. Each ion has the lowest form that any start reached. Other isomers weren't searched for, and may lie lower. The check that follows covers only the members that are marked as within it. On 16 measured thresholds of dissociative ionisation (of halomethanes, three hydrides and three carbonyls), ωB97M-V is off by a mean of 0.25 eV (2.1%), which passes the limit of 3% that was set beforehand, as do its trends."], "members": [{"member": "e⁻ + MgH(NMe2) → MgH⁺ + NMe2 + 2 e⁻", "ωB97M-V": 9.81, "PBE0-D3(BJ)": 9.77, "r²SCAN-D4": 9.71, "B2GP-PLYP-D3(BJ)": 9.9, "CCSD(T)": 9.94}, {"member": "e⁻ + HfH(NMe2) → HfH⁺ + NMe2 + 2 e⁻", "note": "In ωB97M-V, HfH⁺ is a mixture of spins (⟨S²⟩ is 0.50, against 0.00 for a pure singlet), and no energy is corrected for that.", "ωB97M-V": 10.79, "PBE0-D3(BJ)": 10.82, "r²SCAN-D4": 10.78, "B2GP-PLYP-D3(BJ)": 10.98, "CCSD(T)": 11.03}, {"member": "e⁻ + ZnH(NMe2) → ZnH⁺ + NMe2 + 2 e⁻", "ωB97M-V": 10.77, "PBE0-D3(BJ)": 10.73, "r²SCAN-D4": 10.85, "B2GP-PLYP-D3(BJ)": 10.88, "CCSD(T)": 11.02}, {"member": "e⁻ + BH(NMe2) → BH⁺ + NMe2 + 2 e⁻", "ωB97M-V": 14.31, "PBE0-D3(BJ)": 14.42, "r²SCAN-D4": 14.31, "B2GP-PLYP-D3(BJ)": 14.27, "CCSD(T)": 14.33}, {"member": "e⁻ + AlH(NMe2) → AlH⁺ + NMe2 + 2 e⁻", "ωB97M-V": 10.51, "PBE0-D3(BJ)": 10.64, "r²SCAN-D4": 10.63, "B2GP-PLYP-D3(BJ)": 10.66, "CCSD(T)": 10.8}, {"member": "e⁻ + GaH(NMe2) → GaH⁺ + NMe2 + 2 e⁻", "ωB97M-V": 9.99, "PBE0-D3(BJ)": 9.98, "r²SCAN-D4": 10.04, "B2GP-PLYP-D3(BJ)": 10.09, "CCSD(T)": 10.18}, {"member": "e⁻ + InH(NMe2) → InH⁺ + NMe2 + 2 e⁻", "ωB97M-V": 9.07, "PBE0-D3(BJ)": 8.97, "r²SCAN-D4": 8.97, "B2GP-PLYP-D3(BJ)": 9.06, "CCSD(T)": 9.14}, {"member": "e⁻ + SiH(NMe2) → SiH⁺ + NMe2 + 2 e⁻", "ωB97M-V": 11.83, "PBE0-D3(BJ)": 12.02, "r²SCAN-D4": 12.06, "B2GP-PLYP-D3(BJ)": 11.94, "CCSD(T)": 12.03}, {"member": "e⁻ + GeH(NMe2) → GeH⁺ + NMe2 + 2 e⁻", "ωB97M-V": 10.95, "PBE0-D3(BJ)": 11.07, "r²SCAN-D4": 11.18, "B2GP-PLYP-D3(BJ)": 11.13, "CCSD(T)": 11.18}, {"member": "e⁻ + SnH(NMe2) → SnH⁺ + NMe2 + 2 e⁻", "ωB97M-V": 9.91, "PBE0-D3(BJ)": 9.95, "r²SCAN-D4": 10.02, "B2GP-PLYP-D3(BJ)": 10.05, "CCSD(T)": 10.09}, {"member": "e⁻ + PH(NMe2) → PH⁺ + NMe2 + 2 e⁻", "ωB97M-V": 12.95, "PBE0-D3(BJ)": 13.13, "r²SCAN-D4": 13.13, "B2GP-PLYP-D3(BJ)": 12.97, "CCSD(T)": 13.03}, {"member": "e⁻ + AsH(NMe2) → AsH⁺ + NMe2 + 2 e⁻", "ωB97M-V": 11.78, "PBE0-D3(BJ)": 11.95, "r²SCAN-D4": 12.02, "B2GP-PLYP-D3(BJ)": 11.87, "CCSD(T)": 11.88}, {"member": "e⁻ + SH(NMe2) → SH⁺ + NMe2 + 2 e⁻", "ωB97M-V": 12.92, "PBE0-D3(BJ)": 12.79, "r²SCAN-D4": 12.64, "B2GP-PLYP-D3(BJ)": 12.74, "CCSD(T)": 12.87}, {"member": "e⁻ + SeH(NMe2) → SeH⁺ + NMe2 + 2 e⁻", "ωB97M-V": 11.75, "PBE0-D3(BJ)": 11.73, "r²SCAN-D4": 11.63, "B2GP-PLYP-D3(BJ)": 11.72, "CCSD(T)": 11.8}, {"member": "e⁻ + TeH(NMe2) → TeH⁺ + NMe2 + 2 e⁻", "ωB97M-V": 10.68, "PBE0-D3(BJ)": 10.64, "r²SCAN-D4": 10.5, "B2GP-PLYP-D3(BJ)": 10.65, "CCSD(T)": 10.7}], "agreement": {"margin": 0.05, "all methods": {"on_each_member's_sign": {"agree": 15, "disagree": 0}, "on_each_pair's_order": {"agree": 99, "disagree": 2, "too_close_to_tell": 4}}, "PBE0-D3(BJ) against ωB97M-V": {"on_each_member's_sign": {"agree": 15, "disagree": 0}, "on_each_pair's_order": {"agree": 99, "disagree": 0, "too_close_to_tell": 6}, "mean_difference": 0.0393, "mean_absolute_difference_as_percent_of_the_mean_size": 0.8, "mean_absolute_difference_in_changes_between_members_as_percent_of_their_mean_size": 7.7}, "r²SCAN-D4 against ωB97M-V": {"on_each_member's_sign": {"agree": 15, "disagree": 0}, "on_each_pair's_order": {"agree": 99, "disagree": 1, "too_close_to_tell": 5}, "mean_difference": 0.03, "mean_absolute_difference_as_percent_of_the_mean_size": 1.2, "mean_absolute_difference_in_changes_between_members_as_percent_of_their_mean_size": 11.8}, "B2GP-PLYP-D3(BJ) against ωB97M-V": {"on_each_member's_sign": {"agree": 15, "disagree": 0}, "on_each_pair's_order": {"agree": 99, "disagree": 0, "too_close_to_tell": 6}, "mean_difference": 0.0593, "mean_absolute_difference_as_percent_of_the_mean_size": 0.9, "mean_absolute_difference_in_changes_between_members_as_percent_of_their_mean_size": 7.2}, "CCSD(T) against ωB97M-V": {"on_each_member's_sign": {"agree": 15, "disagree": 0}, "on_each_pair's_order": {"agree": 100, "disagree": 1, "too_close_to_tell": 4}, "mean_difference": 0.133, "mean_absolute_difference_as_percent_of_the_mean_size": 1.2, "mean_absolute_difference_in_changes_between_members_as_percent_of_their_mean_size": 7.5}}}, {"quantity": "the threshold at 0 K of dissociative attachment, with the electron on what remains, in eV", "methods_and_checks": ["A threshold is the least energy that an electron has to bring for the parts at rest, with no barrier or resonance calculated, and a negative one means that the step gives out energy. Single points in PySCF, in a triple-zeta basis with diffuse functions (quadruple zeta for CCSD(T)), on ωB97X-D3(BJ) structures, with a shared spin–orbit shift and, unless the value is vertical, zero-point energy. A member may never have been made. Each ion has the lowest form that any start reached. Other isomers weren't searched for, and may lie lower. Thresholds of attachment aren't checked against measurements."], "members": [{"member": "e⁻ + MgH(NMe2) → MgH⁻ + NMe2", "ωB97M-V": 2.12, "PBE0-D3(BJ)": 1.91, "r²SCAN-D4": 1.91, "B2GP-PLYP-D3(BJ)": 2.22, "CCSD(T)": 2.15}, {"member": "e⁻ + HfH(NMe2) → HfH⁻ + NMe2", "ωB97M-V": 3.8, "PBE0-D3(BJ)": 3.62, "r²SCAN-D4": 3.5, "B2GP-PLYP-D3(BJ)": 3.99, "CCSD(T)": 3.86}, {"member": "e⁻ + ZnH(NMe2) → ZnH⁻ + NMe2", "ωB97M-V": 2.12, "PBE0-D3(BJ)": 2.03, "r²SCAN-D4": 2.01, "B2GP-PLYP-D3(BJ)": 2.28, "CCSD(T)": 2.36}, {"member": "e⁻ + BH(NMe2) → BH⁻ + NMe2", "ωB97M-V": 4.44, "PBE0-D3(BJ)": 4.51, "r²SCAN-D4": 4.42, "B2GP-PLYP-D3(BJ)": 4.61, "CCSD(T)": 4.44}, {"member": "e⁻ + AlH(NMe2) → AlH⁻ + NMe2", "ωB97M-V": 2.25, "PBE0-D3(BJ)": 2.19, "r²SCAN-D4": 2.2, "B2GP-PLYP-D3(BJ)": 2.44, "CCSD(T)": 2.31}, {"member": "e⁻ + GaH(NMe2) → GaH⁻ + NMe2", "ωB97M-V": 1.49, "PBE0-D3(BJ)": 1.42, "r²SCAN-D4": 1.39, "B2GP-PLYP-D3(BJ)": 1.67, "CCSD(T)": 1.58}, {"member": "e⁻ + InH(NMe2) → InH⁻ + NMe2", "ωB97M-V": 0.79, "PBE0-D3(BJ)": 0.67, "r²SCAN-D4": 0.64, "B2GP-PLYP-D3(BJ)": 0.87, "CCSD(T)": 0.81}, {"member": "e⁻ + SiH(NMe2) → SiH⁻ + NMe2", "ωB97M-V": 2.97, "PBE0-D3(BJ)": 2.59, "r²SCAN-D4": 2.4, "B2GP-PLYP-D3(BJ)": 2.93, "CCSD(T)": 2.87}, {"member": "e⁻ + GeH(NMe2) → GeH⁻ + NMe2", "ωB97M-V": 2.21, "PBE0-D3(BJ)": 2.01, "r²SCAN-D4": 1.84, "B2GP-PLYP-D3(BJ)": 2.32, "CCSD(T)": 2.25}, {"member": "e⁻ + SnH(NMe2) → SnH⁻ + NMe2", "ωB97M-V": 1.56, "PBE0-D3(BJ)": 1.39, "r²SCAN-D4": 1.23, "B2GP-PLYP-D3(BJ)": 1.7, "CCSD(T)": 1.61}, {"member": "e⁻ + PH(NMe2) → PH⁻ + NMe2", "ωB97M-V": 1.97, "PBE0-D3(BJ)": 1.92, "r²SCAN-D4": 1.76, "B2GP-PLYP-D3(BJ)": 2.01, "CCSD(T)": 1.94}, {"member": "e⁻ + AsH(NMe2) → AsH⁻ + NMe2", "ωB97M-V": 1.3, "PBE0-D3(BJ)": 1.29, "r²SCAN-D4": 1.17, "B2GP-PLYP-D3(BJ)": 1.41, "CCSD(T)": 1.3}, {"member": "e⁻ + SH(NMe2) → SH⁻ + NMe2", "ωB97M-V": 0.27, "PBE0-D3(BJ)": 0.24, "r²SCAN-D4": 0.06, "B2GP-PLYP-D3(BJ)": 0.27, "CCSD(T)": 0.27}, {"member": "e⁻ + SeH(NMe2) → SeH⁻ + NMe2", "ωB97M-V": -0.1, "PBE0-D3(BJ)": -0.14, "r²SCAN-D4": -0.3, "B2GP-PLYP-D3(BJ)": -0.06, "CCSD(T)": -0.07}, {"member": "e⁻ + TeH(NMe2) → TeH⁻ + NMe2", "ωB97M-V": -0.36, "PBE0-D3(BJ)": -0.4, "r²SCAN-D4": -0.55, "B2GP-PLYP-D3(BJ)": -0.27, "CCSD(T)": -0.3}], "agreement": {"margin": 0.05, "all methods": {"on_each_member's_sign": {"agree": 15, "disagree": 0}, "on_each_pair's_order": {"agree": 98, "disagree": 3, "too_close_to_tell": 4}}, "PBE0-D3(BJ) against ωB97M-V": {"on_each_member's_sign": {"agree": 15, "disagree": 0}, "on_each_pair's_order": {"agree": 100, "disagree": 0, "too_close_to_tell": 5}, "mean_difference": -0.105, "mean_absolute_difference_as_percent_of_the_mean_size": 6.2, "mean_absolute_difference_in_changes_between_members_as_percent_of_their_mean_size": 7.8}, "r²SCAN-D4 against ωB97M-V": {"on_each_member's_sign": {"agree": 15, "disagree": 0}, "on_each_pair's_order": {"agree": 100, "disagree": 3, "too_close_to_tell": 2}, "mean_difference": -0.21, "mean_absolute_difference_as_percent_of_the_mean_size": 11.4, "mean_absolute_difference_in_changes_between_members_as_percent_of_their_mean_size": 10.0}, "B2GP-PLYP-D3(BJ) against ωB97M-V": {"on_each_member's_sign": {"agree": 15, "disagree": 0}, "on_each_pair's_order": {"agree": 101, "disagree": 0, "too_close_to_tell": 4}, "mean_difference": 0.104, "mean_absolute_difference_as_percent_of_the_mean_size": 5.9, "mean_absolute_difference_in_changes_between_members_as_percent_of_their_mean_size": 5.3}, "CCSD(T) against ωB97M-V": {"on_each_member's_sign": {"agree": 15, "disagree": 0}, "on_each_pair's_order": {"agree": 100, "disagree": 1, "too_close_to_tell": 4}, "mean_difference": 0.0367, "mean_absolute_difference_as_percent_of_the_mean_size": 2.9, "mean_absolute_difference_in_changes_between_members_as_percent_of_their_mean_size": 4.8}}}]}